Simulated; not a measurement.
{"formula": "Ca5LaAg6", "space_group": "Cmmm", "property": "electric field gradients and quadrupole couplings", "method": {"name": "r²SCAN", "program": "dft", "known_error": "In our tests on 74 crystals, 83 quadrupole couplings of various elements lay typically 10% from the measured ones, and within 25% four times in five, though small ones can be far off."}, "notes": ["The gradients are for atoms at rest. Vzz is the tensor's principal value of largest size. A coupling is the size of eQVzz/h, for the isotope's tabulated quadrupole moment Q (Stone, IAEA, INDC(NDS)-0833, 2021). A site's number counts its element's sites in the structure's order."], "caution": "Some of these results are doubtful; see the notes after them.", "values": {"sites": {"Ca1": {"Vzz_1e21_V_per_m2": 0.31, "asymmetry": 0.81, "isotope": "43Ca", "quadrupole_coupling_size_MHz": 0.302, "highest_NQR_line_MHz": 0.06}, "Ca2": {"Vzz_1e21_V_per_m2": 0.19, "asymmetry": 0.9, "isotope": "43Ca", "quadrupole_coupling_size_MHz": 0.192, "highest_NQR_line_MHz": 0.037}, "Ca3": {"Vzz_1e21_V_per_m2": 0.3, "asymmetry": 0.36, "isotope": "43Ca", "quadrupole_coupling_size_MHz": 0.295, "highest_NQR_line_MHz": 0.062}, "La": {"Vzz_1e21_V_per_m2": 1.69, "asymmetry": 0.81, "Vzz_axis": "along b", "isotope": "139La", "quadrupole_coupling_size_MHz": 8.43, "highest_NQR_line_MHz": 1.68}, "Ag1": {"Vzz_1e21_V_per_m2": -1.42, "asymmetry": 0.15}, "Ag2": {"Vzz_1e21_V_per_m2": 1.11, "asymmetry": 0.66}}}, "structure": {"cell": {"a": 5.264, "b": 15.706, "c": 7.392}, "sites": [["Ca", "2a", 0, 0, 0], ["Ca", "4i", 0, 0.3351, 0], ["Ca", "4j", 0, 0.3306, 0.5], ["La", "2d", 0, 0, 0.5], ["Ag", "4l", 0, 0.5, 0.2538], ["Ag", "8n", 0, 0.1665, 0.2451]], "relaxed_in": "r²SCAN", "starting_structure": "a calculated one from the Alexandria database"}, "ground_state": {"method": "r²SCAN", "program": "dft", "energy_above_hull_meV_per_atom": 25, "magnetic_order": "none"}, "notes_on_the_results": {"notes": ["At La, a coarser mesh of k-points changes the gradient by 17%.", "At Ca1, Ca2, Ca3, Ag1 and Ag2, a coarser mesh of k-points may change the gradient by up to a quarter, or by 0.04 × 10²¹ V/m² where it is small.", "Where the asymmetry is near 1, Vzz's sign and axis say little."]}, "run_times": {"this_property": ["r²SCAN single point with electric field gradients, 2 runs (12 atoms): 14 s (320 k-points) and 21 s (576 k-points) on 16 vCPUs (AMD EPYC)."]}}